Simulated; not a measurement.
{"formula": "Ag6SiO4(SO4)", "space_group": "I4_1/amd", "property": "elastic stiffness", "method": {"name": "r²SCAN, from the stresses under strains of about 2% with the atoms relaxed, at 0 K", "program": "dft", "known_error": "In our tests of r²SCAN on semiconductors and insulators without moments, the bulk modulus was typically 6% from the measured one (167 crystals), and the shear modulus 4%, mostly too high (57)."}, "notes": ["The constants are the independent ones, in Voigt's notation, with x along a and y in the plane of a and b.", "The first three moduli are a polycrystal's, as Hill's means of Reuss's and Voigt's bounds, and they give the sound speeds and the Debye temperature. The hydrostatic bulk modulus is a single crystal's, in the limit of zero pressure. The minimum conductivity is Cahill's estimate of what vibrations alone would carry in the same solid fully disordered, at high temperature, and isn't the crystal's.", "An elastically stable crystal can still have unstable vibrations.", "The remaining notes are on the crystal's structure and ground state.", "r²SCAN puts Cu's and Ag's filled d levels too high, so such a compound's gap is typically 0.8 to 1.5 eV too narrow, and can close."], "caution": "Some of these results are doubtful; see the notes after them.", "structure": {"origin_choice": 2, "cell": {"a": 6.932, "c": 18.061}, "sites": [["Ag", "8e", 0, 0.25, 0.1094], ["Ag", "16f", 0.2068, 0, 0], ["Si", "4a", 0, 0.75, 0.125], ["S", "4b", 0, 0.25, 0.375], ["O", "16h", 0, 0.0543, 0.8237], ["O", "16h", 0, 0.0749, 0.4224]], "relaxed_in": "r²SCAN", "starting_structure": "a measured one from the Crystallography Open Database"}, "values": {"bulk_modulus_GPa": 85.8, "shear_modulus_GPa": 23.3, "young_modulus_GPa": 64.2, "poisson_ratio": 0.38, "elastically_stable": true, "elastic_constants_GPa": {"C11": 104, "C12": 71.9, "C13": 75.8, "C33": 120, "C44": 29.9, "C66": 25.9}, "density_g_per_cm3": 6.39, "hydrostatic_bulk_modulus_GPa": 85.4, "bulk_modulus_bounds_GPa": [85.4, 86.1], "shear_modulus_bounds_GPa": [22.5, 24.1], "universal_anisotropy_index": 0.36, "bulk_over_shear_modulus": 3.68, "young_moduli_along_x_y_z_GPa": [45.9, 45.9, 54.6], "linear_compressibilities_along_x_y_z_per_TPa": [4.59, 4.59, 2.54], "longitudinal_sound_speed_km_per_s": 4.28, "transverse_sound_speed_km_per_s": 1.91, "mean_sound_speed_km_per_s": 2.16, "debye_temperature_K": 269, "minimum_lattice_thermal_conductivity_W_per_m_K": 0.79}, "ground_state": {"method": "r²SCAN", "program": "dft", "energy_above_hull_meV_per_atom": 0, "magnetic_order": "none"}, "notes_on_the_results": {"notes": ["A strain moves atoms by up to 0.06 Å, so a constant may depend on the strain's size. In one such metal, a shear constant was two fifths lower at a third of the strain, and in another it hardly changed."]}, "run_times": {"this_property": ["r²SCAN relaxation in a fixed cell for the elastic constants, 5 runs (32 atoms, 9×9×9 k-mesh): from 1.8 min (3 steps) to 16 min (7 steps) on 16 vCPUs, summing to 34 min.", "r²SCAN single point for the elastic constants (32 atoms, 9×9×9 k-mesh): 22 s on 16 vCPUs (AMD EPYC).", "Together these used 9.0 vCPU-hours."]}}